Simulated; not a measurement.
{"formula": "Ba2NdCu3O6", "space_group": "P4/mmm", "property": "vacancy", "of": {"defect": "Nd vacancy", "charge": 0}, "method": {"name": "r²SCAN supercell, relaxed in a fixed cell", "program": "our DFT code", "known_error": "In 25 pure metals the vacancy's energy was 0.3 eV from the measured one on average and up to 1.1 eV off; no alloy or metallic compound was checked, and of magnetic compounds only two oxides, whose O vacancies were 0.3 and 0.9 eV too high."}, "notes": ["The remaining notes are on the crystal's structure and ground state.", "Nd is calculated as trivalent, with its 4f electrons held in the core, so their moment and levels are left out. Its PAW file is pslibrary's, regenerated with an added f projector that was set by agreement with VASP.", "Without a U, r²SCAN can turn an insulating oxide or halide with moments into a metal.", "r²SCAN can give a metal moments that are too large, or that the real one lacks, and can choose the wrong order."], "structure": {"cell": {"a": 3.889, "c": 11.931}, "sites": [["Ba", "2g", 0, 0, 0.3091], ["Nd", "1a", 0, 0, 0], ["Cu", "1d", 0.5, 0.5, 0.5], ["Cu", "2h", 0.5, 0.5, 0.1441], ["O", "2h", 0.5, 0.5, 0.3495], ["O", "4i", 0, 0.5, 0.1288]], "relaxed_in": "r²SCAN", "starting_structure": "a calculated one from the Materials Project"}, "values": {"formation_energy_with_its_atom_put_in_its_element_eV": null, "element_as": null, "change_of_net_moment_without_4f_moments_muB": null}, "ground_state": {"method": "r²SCAN", "program": "our DFT code", "energy_above_hull_meV_per_atom": 0, "magnetic_order_without_4f_moments": "antiferromagnetic"}, "notes_on_the_results": {"notes": ["Its energy isn't settled. It seems to shift the Fermi level of so small a supercell, which can make its energy far too high. In a supercell of 96 atoms that repeats every 11.0 Å, the calculation gave 10.26 eV for the vacancy, against double hcp Nd (space group P6_3/mmc). The cell's net moment changed by 2.39 μB. A lone vacancy's energy in this crystal may be very different, so nothing here counts as a value. A learned potential (PET-OMat) gave DFT its first guess."]}, "run_times": {"this_property": ["The learned potential PET-OMat, relaxations of a supercell with a vacancy (95 atoms, 1 defect position): 57 s on 16 vCPUs (AMD EPYC).", "Our DFT code, r²SCAN relaxation in a fixed cell, 2 runs (3×3×3 k-mesh, spin-polarised): 94 s (96 atoms, 5 steps) and 2.7 min (95 atoms, 6 steps) on 16 vCPUs (AMD EPYC).", "Our DFT code, r²SCAN single point, 4 runs (spin-polarised): from 20 s (24 atoms, 108 k-points) to 3.1 min (95 atoms, 96 k-points) on 16 vCPUs (AMD EPYC), summing to 5.2 min.", "Together these used 2.8 vCPU-hours.", "Its runs, timed or not, include those on the perfect crystal, but not any shared ones behind its element's energy."]}}